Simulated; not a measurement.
{"formula": "Cr3S4", "space_group": "P6_3/m", "property": "relaxed structure and formation energy", "method": {"name": "r²SCAN", "program": "dft", "known_error": "On magnetic metals in our tests, it missed measured formation enthalpies by 0.08 eV per atom and volumes by 2% on average. Its competing phases and elements may have used any of our builds. Put on one zero, their energies agreed within 0.13 meV per atom in nine of ten, but about one magnetic run in fifty ended in another state."}, "notes": ["A learned potential took the relaxation's first steps, and DFT finished it. No distortion of lower symmetry was looked for, except any that an order of spins or orbitals brings, so the crystal may be unstable against one.", "The hull is built from a list of measured and predicted phases of these elements, in the same method. Most of those were relaxed by a learned potential and then loosely by DFT, which in a few left the potential's cell as it was.", "In our tests the cohesive energies of 22 transition metals missed by 0.4 eV per atom on average, and a compound carries its elements' errors in proportion.", "The states at the Fermi level are averaged over about 0.1 eV.", "A label such as S1 counts that element's sites, in the structure's order.", "The formation energy is relative to antiferromagnetic bcc Cr and orthorhombic S₈.", "A non-collinear magnetic order, of which none was calculated, may be lower.", "Without a U, r²SCAN can turn an insulating sulfide or selenide with moments into a metal, as r²SCAN did GaV₄S₈ in our tests, though most such metals had no gap in HSE06 either.", "r²SCAN can give a metal moments that are too large, or that the real one lacks, and can choose the wrong order.", "r²SCAN's large moments on Cr made several metals' volumes over 5% too large in our tests."], "structure": {"cell": {"a": 9.25, "c": 3.487}, "sites": [["Cr", "6h", 0.4825, 0.1323, 0.25], ["S", "2c", "1/3", "2/3", 0.25], ["S", "6h", 0.3555, 0.3131, 0.25]], "relaxed_in": "r²SCAN", "before_relaxation": {"source": "a guess, made by putting other elements into another crystal's structure, and relaxing or resizing it with learned potentials", "space_group": "P6_3/m", "cell": {"a": 9.45, "c": 3.546}, "sites": [["Cr", "6h", 0.4779, 0.1379, 0.25], ["S", "2c", "1/3", "2/3", 0.25], ["S", "6h", 0.3669, 0.3256, 0.25]]}}, "values": {"formation_energy_eV_per_atom": -0.96, "energy_above_hull_meV_per_atom": 60, "cohesive_energy_eV_per_atom": 4.14, "band_gap_eV": 0.0, "states_at_fermi_level_per_eV_per_atom": 0.45, "unenhanced_sommerfeld_coefficient_mJ_per_K2_per_mol_of_atoms": 1.07, "density_g_per_cm3": 3.65, "volume_Å3_per_atom": 18.46, "magnetic_order": "antiferromagnetic", "kind_of_order_is_decided_in_this_method": true, "net_moment_μB_per_formula_unit": 0.0, "dimensions_of_bonding": 3, "is_polar": false, "nearest_neighbours_Å": {"Cr–S": 2.36}, "neighbours": {"Cr": "6 S at 2.36 to 2.50 Å [CrS₆ octahedron, angles 83 to 97°]", "S1": "6 Cr at 2.50 Å", "S2": "4 Cr (2 at 2.36, 1 at 2.42 and 1 at 2.48 Å)"}, "shortest_distances_of_other_pairs_Å": {"Cr–Cr": 3.09}, "lowest_mixture_of_other_formulas": [{"formula": "Cr5S6", "space_group": "P-31c", "share_of_atoms": 0.524, "formation_energy_eV_per_atom": -0.976, "structure_is_from": "the Materials Project"}, {"formula": "Cr2S3", "space_group": "R-3", "share_of_atoms": 0.476, "formation_energy_eV_per_atom": -1.044, "structure_is_from": "the Materials Project"}], "energy_above_that_mixture_meV_per_atom": 49}, "measured": ["Measured on Cr3S4 (C2/m): density 4.16 g/cm³.", "Measured on Cr3S4 (brezinaite, C2/m): density 4.11 g/cm³.", "Measured on Cr3S4 (brezinaite, C2/m): density 4.12 g/cm³ (calculated from X-ray cell).", "Measured on Cr3S4 (brezinaite, C2/m): formation enthalpy -599.2 kJ/mol (298.15 K).", "Measured on Cr3S4 (brezinaite, C2/m): formation enthalpy -599.2 kJ/mol, or -0.8872 eV/atom (298.15 K).", "Measured on Cr3S4 (brezinaite, C2/m): formation enthalpy -0.8872 eV/atom (298.15 K).", "Measured on Cr3S4 (C2/m): volume 15.71 Å³/atom (diffraction)."], "notes_on_the_results": {"notes": ["Through its 6 S, Cr shares faces with 2 Cr, edges with 4 Cr, and corners with 8 Cr (Cr–S–Cr 128 to 138°).", "The crystal lies 60 meV per atom above another structure of this formula, one from the Materials Project in space group C2/m. That structure has a formation energy of −1.019 eV per atom and 16.7 Å³ per atom, and is listed with 7 atoms in its primitive cell. On its own mesh of k-points, that structure's gap is zero in r²SCAN (a full calculation may find another magnetic order, and a gap that differs by about 1 eV). The Materials Project or the COD lists a sample in that space group.", "In its magnetic order, a distortion strains the crystal by up to 0.6% and shifts atoms by up to 0.03 Å, which is averaged out in the structure that is given. Before that averaging, 1/3 of Cr has 6 S at 2.36 to 2.50 Å, 1/3 has 6 S (2 at 2.36, 1 at 2.42 and 3 at 2.49 Å) and 1/3 has 6 S at 2.36 to 2.50 Å."]}, "run_times": {"relaxation_and_ground_state": ["The learned potential PET-OMat, first guess at the structure, which DFT may not use (14 atoms): 9 s on 4 vCPUs (AMD EPYC).", "r²SCAN single point, 3 runs (14 atoms, spin-polarised): from 15 s (63 k-points) to 29 s (160 k-points, light settings) on 4 vCPUs (AMD EPYC), summing to 66 s.", "r²SCAN single point, 18 runs (spin-polarised): from 11 s (14 atoms, 160 k-points, light settings) to 53 s (14 atoms, 504 k-points) on 16 vCPUs, summing to 5.8 min.", "r²SCAN relaxation, 6 runs (spin-polarised): from 14 s (14 atoms, 176 k-points, 6 steps) to 50 s (28 atoms, 84 k-points, 7 steps) on 16 vCPUs, summing to 3.8 min.", "r²SCAN single point with band energies (14 atoms, 504 k-points, bands at 248 k-points, spin-polarised): 66 s on 16 vCPUs (AMD EPYC).", "Together these used 3.0 vCPU-hours."]}}